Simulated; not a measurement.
{"formula": "Y2C2Se", "space_group": "C2/c", "property": "orbital make-up of the electronic states", "method": {"name": "r²SCAN, with Löwdin's projections of the states", "program": "our DFT code", "known_error": "In our tests on 61 crystals, our DFT code and VASP agreed within 0.05 eV on a centre and 1 point on a share nine times in ten, but another choice of orbitals often changes a share by 10 to 60% of itself, and typically moves a centre by 0.1 eV, or by 0.3 for an early metal's d and 0.7 for a metal's p."}, "notes": ["Our DFT code projects the states on free atoms' orbitals, made orthogonal by Löwdin's method, and our own script averages over energy, so counts and shares are approximate.", "A shell's centre is the mean energy of the middle 80% of its filled states, over all its element's atoms, and its marks are the means around their 10% and 90% points. Its count includes its share of the bonds, so a formally empty shell has one too.", "Energies are from the Fermi level, and states are counted down to −17 eV. A shell may have gaps between its marks, so its centre is a mean and needn't be a level. Weight in a distant band can pull a mark far out, and the centre too.", "Densities of states are of both spins, and are converged to about 5%, except beside narrow peaks and in dips. Those at the Fermi level are averaged over about 0.1 eV, so beside a steep edge they take in its tail.", "The rest of the states lies in shells that aren't named, such as most elements' outer s, or in no orbital, as between the atoms. Most metals' empty p shells aren't projected on, so their neighbours' counts and shares take in part of that weight.", "The d shell of Y is wide enough to take in part of the neighbours' states, so its weight in the filled states and at the Fermi level can be too high.", "These states are calculated without spin–orbit coupling, which would split Se 4p."], "structure": {"cell": {"a": 13.625, "b": 4.021, "c": 6.852, "beta": 102.79}, "sites": [["Y", "8f", 0.144, 0.1863, 0.1405], ["C", "8f", 0.2266, 0.3725, 0.534], ["Se", "4e", 0, 0.7168, 0.25]], "relaxed_in": "r²SCAN", "starting_structure": "a calculated one from the Alexandria database"}, "values": {"filled_shells": {"Y 4d": {"electrons_per_atom": 1.9, "centre_eV": null, "lower_mark_eV": null, "upper_mark_eV": -0.5}, "C 2p": {"electrons_per_atom": 3.1, "centre_eV": null, "lower_mark_eV": null, "upper_mark_eV": -2.1}, "Se 4p": {"electrons_per_atom": 4.7, "centre_eV": -3.82, "lower_mark_eV": -5.1, "upper_mark_eV": -2.8}}, "states_at_the_fermi_level_per_eV_per_atom": 0.25, "mean_states_per_eV_per_atom_in_ranges_from_the_fermi_level": {"−1.5 to 0 eV": 0.25, "−0.3 to 0 eV": 0.18, "0 to 0.3 eV": 0.35, "0 to 1.5 eV": 0.25}, "shares_at_the_fermi_level_percent": {"Y 4d": 54, "C 2p": 36, "Se 4p": 6, "the rest": 4}, "states_at_the_fermi_level_per_eV_per_atom_of_its_element": {"Y 4d": 0.34, "C 2p": 0.23, "Se 4p": 0.079}}, "ground_state": {"method": "r²SCAN", "program": "our DFT code", "energy_above_hull_meV_per_atom": 33, "magnetic_order": "none"}, "notes_on_the_results": {"notes": ["Part of Y 4d lies far down, among the s bands, which pull its lower mark down to −10.5 eV, and can pull its centre too, which comes out at −3.85 eV, so neither is given as a value.", "Part of C 2p lies far down, among the s bands, which pull its lower mark down to −10.1 eV, and can pull its centre too, which comes out at −5.04 eV, so neither is given as a value.", "Within 1.5 eV of the Fermi level the density of states, per eV and atom and averaged over about 0.1 eV, is highest (0.38) at −0.55 eV. It stays above half of that from −1.13 to −0.23 eV. Within 1.5 eV of the Fermi level it is lowest (0.094) at the lower end of that range.", "The remaining notes are on the crystal's structure and ground state.", "The crystal lies 33 meV per atom above another structure of this formula, one from our own calculations in space group C2/m."]}, "run_times": {"this_property": ["Our DFT code, r²SCAN single point with density of states (10 atoms, 486 k-points, 2,890-point k-mesh for the density of states): 31 s on 16 vCPUs (AMD EPYC)."]}}